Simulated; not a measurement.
{"formula": "Hf2Ru3Ga2", "space_group": "C2/m", "property": "optical response and colour of a metal", "method": {"name": "r²SCAN", "program": "dft", "known_error": "In our tests on 21 metals, its reflectance near 633 nm missed the measured one by 4 percentage points in the median, but by 19 to 28 in copper, TiN and AuAl₂, and in an earlier test by 38 in VN."}, "notes": ["The spectrum is that of independent particles, without local fields or spin–orbit coupling. The free electrons' damping isn't calculated, but taken as 0.1 eV. The transitions between bands are smeared by 0.1 eV, and their lifetimes, which would smooth peaks and dips, are left out.", "A reflectance is a flat surface's at normal incidence, and the colour is that of its mirror reflection in daylight. They and ε are means over polarisations. The film is free-standing and has that mean ε, and the sunlight is AM1.5G. The sphere is far smaller than the wavelength, and a value for a range is a mean over photon energy. The dip is the lowest clear local minimum from 390 to 750 nm, and its place is only rough.", "The lowest plasmon is taken as the first energy at which ε₁ rises through zero with an ε₂ under 2, or under 5 if that zero is sharp. The strongest peak of energy loss can lie far higher. Over 8 eV ε₁ often grazes zero, so the plasmon can be many eV wide, and another zero could have counted. Its energy hasn't been tested against measurement."], "values": {"unscreened_plasma_energy_of_free_electrons_eV": 3.32, "least_unscreened_plasma_energy_over_polarisations_eV": 2.95, "polarisation_of_plasmon_and_onset": "in the direction in which the crystal conducts best", "lowest_plasmon_eV": 14.5, "interband_onset_eV": null, "reflectance_percent": {"450 nm": 48, "550 nm": 49, "633 nm": 48, "650 nm": 48}, "permittivity_at_633_nm": {"ε1": 13, "ε2": 20}, "dip_in_reflectance": {"wavelength_nm": 480, "reflectance_percent": 47}, "interband_ε2": {"0.5 eV": 34, "0.75 eV": 23, "1 eV": 21, "1.25 eV": 17, "1.5 eV": 19, "2 eV": 20, "3 eV": 18, "5 eV": 12}, "colour_CIELAB": {"L*": 75, "a*": -1, "b*": 1, "C*": 1}, "sunlight_absorbed_by_an_opaque_piece_percent": 50, "daylight_through_a_10_nm_film_percent": 21, "width_of_hyperbolic_range_eV": 0.0, "absorption_of_a_small_sphere_in_water_um2_per_um3": {"400 to 700 nm": 9.6, "700 to 1350 nm": 4.9}, "mean_interband_ε2_from_800_to_2500_nm": 21}, "structure": {"cell": {"a": 7.83, "b": 4.491, "c": 7.413, "beta": 120.28}, "sites": [["Hf", "4i", 0.2547, 0, 0.8389], ["Ru", "2a", 0, 0, 0], ["Ru", "4i", 0.4678, 0, 0.278], ["Ga", "4i", 0.1912, 0, 0.3916]], "relaxed_in": "r²SCAN", "starting_structure": "a calculated one from the Alexandria database"}, "ground_state": {"method": "r²SCAN", "program": "dft", "energy_above_hull_meV_per_atom": 89, "magnetic_order": "none"}, "notes_on_the_results": {"notes": ["The free electrons' plasma energy is 3.32 eV (3.9 at 41° from c, 3.0 at 11° from a and 2.9 along b). The plasmon is given for light polarised in the direction in which the crystal conducts best. That polarisation's ε₁ first rises through zero at 1.13 eV, but with an ε₂ of 16 that is too damped to count as a plasmon. The lowest zero that is sharp, or has little loss, is the plasmon at 14.50 eV.", "For light polarised in the direction in which the crystal conducts best, the ε₂ of the transitions between bands is already over 1 at 0.3 eV, the lowest energy that is looked at, so no onset is given. A clear window, in which it stays under 1 just above the plasmon, is looked for only where the plasmon lies under 5 eV.", "At 633 nm, by axis, ε is 8.7 + 15i nearly perpendicular to the ab plane, 13 + 18i along b and 17 + 27i at 7° from a. Depending on the polarisation, the reflectance runs from 44 to 54%, a contrast of 10 points.", "The absorption of a small sphere of it in water has no strong, clear peak between 0.5 and 5 eV, but rises to 44 μm² per μm³ by 5 eV. The sphere's plasmon needs ε₁ near −3.5 and a small ε₂.", "From 0.49 eV to 1.13 eV, ε₁ is negative for one polarisation and positive for another, and that is the widest of several such stretches. But to count as hyperbolic it has to be larger in size than ε₂ in both, and no such range is 0.05 eV wide. Within that stretch it comes nearest at 0.84 eV, where ε is −14 + 23i nearly perpendicular to the ab plane and 15 + 27i along b."]}, "run_times": {"this_property": ["r²SCAN single point with independent-particle optics (7 atoms, 576 k-points, 288-point k-mesh for the optics, 124 bands, k·p interpolation between the k-points): 2.5 min on 4 vCPUs (Intel Xeon)."]}}